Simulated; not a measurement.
{"formula": "PbTi2O6", "space_group": "C2/m", "property": "point defect", "of": {"defect": "Al on Pb's site"}, "method": {"name": "HSE06 supercell at one k-point, with the atoms held where r²SCAN left them after a search in PBEsol, and corrected for its size", "program": "VASP 6.6.1, with our DFT code for the band gap and the permittivities, and pydefect 0.10.1 for the correction"}, "notes": ["Charges from +3 to −1 were calculated, in a supercell of 72 atoms whose images lie 9.8 Å apart. There, at one mean-value k-point, away from Γ, VASP relaxed 16 defect structures with PBEsol, and then, with r²SCAN, the best at each charge that the defect held. A relaxation stops, often at its first step in the second functional, once it is predicted to gain under 4 meV more in the first or 8 meV in the second, and that gain is counted. One that runs out of steps may have up to 50 meV left. The size correction (after Kumagai and Oba) uses a static permittivity of 19 to 50 by axis.", "This Al has no valence electron left to give once the defect's charge is −1, so at +3 the further holes are on the host's atoms. Only the nearest neighbours are listed, so longer bonds may be left out.", "The remaining notes are on the crystal's structure and ground state.", "The gap in r²SCAN is typically 20 to 30% too narrow, by our tests."], "caution": "Some of these results are doubtful; see the notes after them.", "structure": {"cell": {"a": 9.827, "b": 3.657, "c": 6.711, "beta": 115.84}, "sites": [["Pb", "2a", 0, 0, 0], ["Ti", "4i", 0.177, 0, 0.6155], ["O", "4i", 0.0156, 0, 0.6932], ["O", "4i", 0.2899, 0, 0.4145], ["O", "4i", 0.3484, 0, 0.8946]], "relaxed_in": "r²SCAN", "starting_structure": "a calculated one, made by putting other elements into a structure from the Materials Project or the Crystallography Open Database and relaxing it with the learned potential PET-OMat"}, "values": {"host_band_gap_eV": 2.22, "stable_charges": [3, -1], "transition_levels": [{"charges": "+3/-1", "above_valence_band_eV": 1.53, "below_conduction_band_eV": 0.7}]}, "ground_state": {"method": "r²SCAN", "program": "our DFT code", "energy_above_hull_meV_per_atom": 17, "magnetic_order": "none"}, "notes_on_the_results": {"notes": ["VASP then ran HSE06 on five of the defect's structures and on the perfect cell, with the atoms held. Those are the states that were stable in r²SCAN or might become so, and the hybrid hasn't tested any other charge. The valence-band top is the perfect cell's highest level, moved by r²SCAN's step from its k-point to the true top, and the gap of 2.2 eV is HSE06's by our DFT code. These values leave out spin–orbit coupling, which widens the ground state's gap by 0.02 eV.", "As the Fermi level rises through the gap, the defect's charge goes from +3 to −1. (+3/−1) lies 1.53 eV above the valence-band top and 0.70 eV below the conduction-band bottom. It takes more than one electron at once (negative U), and there the charge +2 lies 0.61 eV higher by a hydrogen-like estimate, +1 lies 1.27 eV higher by a hydrogen-like estimate and 0 lies 0.85 eV higher.", "Counting from the valence-band top, the study from r²SCAN's energies, in the same gap, has (+3/−1) at 1.31 eV.", "At a charge of −1, it has 6 O at 1.94 to 2.06 Å, where Pb had 6 O at 2.13 to 2.27 Å. At a charge of +3, it has 5 O at 1.89 to 1.97 Å, where Pb had 6 O at 2.13 to 2.27 Å (of which 2 O are now 3.88 Å away), and lies 0.7 Å off the site, and 2 O atoms have moved 1.2 Å away from the defect's site, and two O have formed a bond of 1.47 Å.", "At a charge of +3, HSE06 leaves a force of 0.9 eV/Å, net of any in the perfect cell, on an atom, so that state might gain up to some tenths of an eV by relaxing."], "on_the_method": {"known_error": "Only two deep acceptors' levels were checked, which were 0.06 and 0.13 eV deeper than measured."}}, "run_times": {"this_property": ["Our DFT code, r²SCAN single point (9 atoms, 100 k-points): 9 s on 4 vCPUs (Intel Xeon Platinum 8488C).", "Our DFT code, HSE06 single point with band energies (9 atoms, 144 k-points, bands at 1 k-point): 53 s on 16 vCPUs (AMD EPYC).", "Our DFT code, r²SCAN single point with band energies (9 atoms, 225 k-points, bands at 4 k-points): 12 s on 4 vCPUs (AMD EPYC).", "Our DFT code, r²SCAN DFPT Γ-point phonons, permittivity and Born charges with their ground state (9 atoms, 144 k-points, further k-points of its own for the field's response): 31 s on 16 vCPUs (AMD EPYC).", "pydefect, finite-size charge corrections, 21 runs: 2 to 3 s each on 4 vCPUs, summing to 46 s.", "Its runs, timed or not, include those on the perfect crystal, and the semilocal search for the defect's structures."]}}